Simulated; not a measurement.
{"formula": "La2Co3NiP4", "space_group": "P-4m2", "property": "electric field gradients and quadrupole couplings", "method": {"name": "r²SCAN", "program": "our DFT code", "known_error": "In our tests on 74 crystals, none a known magnet or with a U, 83 quadrupole couplings lay typically 10% from the measured ones, but small ones can be far off, and in four salts with nearly degenerate d orbitals Fe's Mössbauer splittings were mostly 1.6 to 3 times too large."}, "notes": ["The gradients are for atoms at rest. Vzz is the tensor's principal value of largest size. A coupling is the size of eQVzz/h, for the isotope's tabulated quadrupole moment Q (Stone, IAEA, INDC(NDS)-0833, 2021). A site's number counts its element's sites in the structure's order.", "The gradient at Ni is less sure than the known error says. In our repeats of gradients over 0.3 × 10²¹ V/m² that passed our other checks, our DFT code's and VASP's sizes differed by over a quarter at 17 of 48 sites of Ni and 12 of 44 of Ir, against 4% of all others.", "The gradients are those of the magnetic state, whose order, uneven filling of the orbitals or slight distortion can give a site a gradient or an asymmetry that the structure's symmetry forbids. Where it makes a site's atoms differ, the largest is given. An NQR line leaves out the hyperfine field of that order, which would split it.", "The remaining notes are on the crystal's structure and ground state.", "r²SCAN puts the magnetic metals Cr, Fe and Co too low in energy beside many of their compounds, so one that has been made can seem unstable, most of all where that element is among its competing phases.", "r²SCAN can give a metal moments that are too large, or that the real one lacks, and can choose the wrong order."], "caution": "Some of these results are doubtful; see the notes after them.", "values": {"sites": {"La": {"Vzz_1e21_V_per_m2": -0.64, "asymmetry": 0.79, "isotope": "139La", "quadrupole_coupling_size_MHz": 3.2, "highest_NQR_line_MHz": 0.64}, "Co1": {"Vzz_1e21_V_per_m2": -5.28, "asymmetry": 0.0, "Vzz_axis": "along c", "isotope": "59Co", "quadrupole_coupling_size_MHz": 53.6, "highest_NQR_line_MHz": 11.5}, "Co2": {"Vzz_1e21_V_per_m2": -2.74, "asymmetry": 0.05, "Vzz_axis": "along c (towards a neighbouring P)", "isotope": "59Co", "quadrupole_coupling_size_MHz": 27.9, "highest_NQR_line_MHz": 5.97}, "Ni": {"Vzz_1e21_V_per_m2": -3.26, "asymmetry": 0.0, "isotope": "61Ni", "quadrupole_coupling_size_MHz": 12.8, "highest_NQR_line_MHz": 6.39}, "P1": {"Vzz_1e21_V_per_m2": -4.49, "asymmetry": 0.0}, "P2": {"Vzz_1e21_V_per_m2": -4.65, "asymmetry": 0.0}, "P3": {"Vzz_1e21_V_per_m2": 1.12, "asymmetry": 0.31}}}, "structure": {"cell": {"a": 4.047, "c": 9.265}, "sites": [["La", "2g", 0, 0.5, 0.2547], ["Co", "1a", 0, 0, 0], ["Co", "2g", 0, 0.5, 0.6071], ["Ni", "1b", 0.5, 0.5, 0], ["P", "1c", 0.5, 0.5, 0.5], ["P", "1d", 0, 0, 0.5], ["P", "2g", 0, 0.5, 0.8666]], "relaxed_in": "r²SCAN", "starting_structure": "a calculated one from the Alexandria database"}, "ground_state": {"method": "r²SCAN", "program": "our DFT code", "energy_above_hull_meV_per_atom": 44, "magnetic_order": "antiferromagnetic"}, "notes_on_the_results": {"notes": ["By Löwdin's projections, Co1's d orbitals hold 7.86 electrons, and dxy + dx²−y² − (dxz + dyz)/2 − dz² is −0.19, with z along the axis of Vzz; Co2's d orbitals hold 7.99 electrons, and dxy + dx²−y² − (dxz + dyz)/2 − dz² is −0.15, with z along the axis of Vzz. These counts move charge from anions to cations, so they compare only between sites with like neighbours, and to about 0.03 electron. A positive imbalance makes Vzz more positive, but uneven p orbitals, which aren't counted, often outweigh it.", "At La, Ni, P1, P2 and P3, a coarser mesh of k-points may change the gradient by up to a quarter, or by 0.04 × 10²¹ V/m² where it is small."]}, "run_times": {"this_property": ["Our DFT code, r²SCAN single point with electric field gradients, 2 runs (20 atoms, spin-polarised): 47 s (288 k-points) and 88 s (676 k-points) on 16 vCPUs (AMD EPYC).", "Our DFT code, r²SCAN single point (20 atoms, 288 k-points, spin-polarised): 57 s on 16 vCPUs (AMD EPYC).", "Together these used 51 vCPU-minutes."]}}